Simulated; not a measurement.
{"formula": "GaAl3", "space_group": "Pmmm", "property": "relaxed structure and formation energy", "method": {"name": "r²SCAN", "program": "dft", "known_error": "On alloys and other crystals with few anions or none in our tests, it missed measured formation enthalpies by 0.05 eV per atom and volumes by 1.5% on average. Its competing phases and elements may have used any of our builds. Put on one zero, their energies agreed within 0.13 meV per atom in nine of ten, but about one magnetic run in fifty ended in another state."}, "notes": ["A learned potential took the relaxation's first steps, and DFT finished it. No distortion of lower symmetry was looked for, except any that an order of spins or orbitals brings, so the crystal may be unstable against one.", "The hull is built from a list of measured and predicted phases of these elements, in the same method. Most of those were relaxed by a learned potential and then loosely by DFT, which in a few left the potential's cell as it was.", "The states at the Fermi level are averaged over about 0.1 eV.", "A label such as Al1 counts that element's sites, in the structure's order.", "The formation energy is relative to α-Ga and fcc Al."], "structure": {"cell": {"a": 2.853, "b": 4.014, "c": 5.648}, "sites": [["Ga", "1a", 0, 0, 0], ["Al", "1c", 0, 0, 0.5], ["Al", "2t", 0.5, 0.5, 0.2524]], "relaxed_in": "r²SCAN", "before_relaxation": {"source": "a calculated one from the Alexandria database", "space_group": "Pmmm", "cell": {"a": 2.807, "b": 4.067, "c": 5.93}, "sites": [["Ga", "1a", 0, 0, 0], ["Al", "1c", 0, 0, 0.5], ["Al", "2t", 0.5, 0.5, 0.2534]]}}, "values": {"formation_energy_eV_per_atom": 0.053, "energy_above_hull_meV_per_atom": 53, "cohesive_energy_eV_per_atom": 3.35, "band_gap_eV": 0.0, "states_at_fermi_level_per_eV_per_atom": 0.38, "unenhanced_sommerfeld_coefficient_mJ_per_K2_per_mol_of_atoms": 0.88, "density_g_per_cm3": 3.87, "volume_Å3_per_atom": 16.17, "magnetic_order": "none", "dimensions_of_bonding": 3, "is_polar": false, "nearest_neighbours_Å": {"Al–Al": 2.8, "Ga–Al": 2.82}, "neighbours": {"Ga": "10 Al (2 at 2.82 and 8 at 2.85 Å) and 2 Ga at 2.85 Å [cuboctahedron]", "Al1": "2 Ga at 2.82 Å and 10 Al (8 at 2.83 and 2 at 2.85 Å) [cuboctahedron]", "Al2": "8 Al (1 at 2.80, 4 at 2.83 and 3 at 2.85 Å) and 4 Ga at 2.85 Å [cuboctahedron]"}, "lowest_mixture_of_other_formulas": [{"formula": "Al", "share_of_atoms": 0.75}, {"formula": "Ga", "share_of_atoms": 0.25}], "energy_above_that_mixture_meV_per_atom": 53}, "notes_on_the_results": {"notes": ["Another structure of this formula, one from the Materials Project in space group Pm-3m, lies 4 meV per atom above the crystal, which counts as a tie, and has nearly the same volume.", "No moments survive from a start with parallel spins."]}, "run_times": {"relaxation_and_ground_state": ["The learned potential PET-MAD, first guess at the structure, which DFT may not use (4 atoms): 10 s on 4 vCPUs (AMD EPYC).", "r²SCAN single point, 3 runs (4 atoms): from 6 s (140 k-points, spin-polarised) to 7 s (490 k-points, spin-polarised, light settings) on 4 vCPUs (AMD EPYC), summing to 19 s.", "r²SCAN relaxation (4 atoms, 560 k-points, 10 steps): 12 s on 4 vCPUs (AMD EPYC).", "r²SCAN relaxation (4 atoms, 3,240 k-points, 9 steps): 13 s on 16 vCPUs (AMD EPYC).", "r²SCAN single point with band energies (4 atoms, 630 k-points, bands at 507 k-points): 8 s on 4 vCPUs (AMD EPYC).", "Together these used 6.7 vCPU-minutes."]}}